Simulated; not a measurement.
{"formula": "GeSi3O8", "space_group": "P3_221", "property": "point defect", "of": {"defect": "Ge on Si's site", "site": ["Si", "6c", 0.232, 0.5026, 0.6811]}, "method": {"name": "HSE06 supercell at one k-point, with the atoms held where r²SCAN left them after a search in PBEsol, and corrected for its size", "program": "VASP 6.6.1, with our DFT code for the band gap and the permittivities, and pydefect 0.10.1 for the correction", "known_error": "This sort of defect wasn't checked systematically, but donors' levels deeper than 0.1 eV were 0.3 eV from measured ones on average, and anion vacancies' 0.5 eV."}, "notes": ["An electron that might trap itself beside it wasn't sought.", "The remaining notes are on the crystal's structure and ground state.", "The gap in r²SCAN is typically 20 to 30% too narrow, by our tests."], "caution": "Some of these results are doubtful; see the notes after them.", "structure": {"cell": {"a": 9.877, "c": 5.465}, "sites": [["Ge", "3a", 0.2359, 0, "2/3"], ["Si", "3a", 0.7296, 0, "2/3"], ["Si", "6c", 0.232, 0.5026, 0.6811], ["O", "6c", 0.0582, 0.8527, 0.5585], ["O", "6c", 0.0658, 0.3701, 0.5717], ["O", "6c", 0.1408, 0.7072, 0.2306], ["O", "6c", 0.2095, 0.6407, 0.7957]], "relaxed_in": "r²SCAN", "starting_structure": "an ordered model of a disordered alloy, made by putting other elements into a structure from the Materials Project or the Crystallography Open Database and relaxing it with the learned potential PET-OMat"}, "values": {"stable_charges": null, "transition_levels": null}, "ground_state": {"method": "r²SCAN", "program": "our DFT code", "energy_above_hull_meV_per_atom": 22, "magnetic_order": "none"}, "notes_on_the_results": {"notes": ["Charges from +2 to −2 were calculated, in a supercell of 72 atoms whose images lie 9.9 Å apart. There, at one mean-value k-point, away from Γ, VASP relaxed 18 defect structures with PBEsol, and then, with r²SCAN, the best at each charge that the defect held. A relaxation stops, often at its first step in the second functional, once it is predicted to gain under 4 meV more in the first or 8 meV in the second, and that gain is counted. One that runs out of steps may have up to 50 meV left. The size correction (after Kumagai and Oba) uses a static permittivity of 4.7 to 5.0 by axis. Of two sites it is on the one that is lowest at a charge of 0, by 0.00 eV in PBEsol. Its other charges were started only there, and on another site its levels may differ.", "VASP then ran HSE06 on four of the defect's structures and on the perfect cell, with the atoms held. Those are the states that were stable in r²SCAN or might become so, and the hybrid hasn't tested any other charge. The valence-band top is the perfect cell's highest level, moved by r²SCAN's step from its k-point to the true top, and the gap of 7.0 eV is HSE06's by our DFT code.", "Its levels in HSE06 aren't settled, since the study in r²SCAN, with self-interaction taken out, traps a hole on it, and the hybrid binds it less than that study does, and by under 0.6 eV if at all, on a structure from that study.", "Counting from the valence-band top, the study from r²SCAN's energies, in the same gap, has (+1/0) at 0.80 eV; (0/−2) at 6.14 eV. That study's energy at a charge of +1 isn't plain r²SCAN's, whose self-interaction tends to spread a carrier. The trapped hole's energy is taken from its orbital, as calculated in the same structure without that carrier. Not all of that study's levels are settled.", "These further numbers aren't settled. By HSE06's own states, at +1, 0, −1 and −2, (+1/0) lies 0.25 eV inside the valence band, and (0/−2) lies 0.76 eV below the conduction-band bottom."]}, "run_times": {"this_property": ["Our DFT code, r²SCAN single point (36 atoms, 36 k-points): 25 s on 4 vCPUs (AMD EPYC).", "Our DFT code, HSE06 single point with band energies (36 atoms, 16 k-points, bands at 1 k-point): 73 s on 16 vCPUs (AMD EPYC).", "Our DFT code, r²SCAN single point with band energies (36 atoms, 45 k-points, bands at 4 k-points): 38 s on 4 vCPUs (AMD EPYC).", "Our DFT code, r²SCAN DFPT Γ-point phonons, permittivity and Born charges with their ground state (36 atoms, 36 k-points, 36-point k-mesh for the density and further k-points of its own for the field's response): 1.9 min on 16 vCPUs (AMD EPYC).", "pydefect, finite-size charge corrections, 26 runs: 2 to 5 s each on 4 vCPUs (AMD EPYC), summing to 74 s.", "Its runs, timed or not, include those on the perfect crystal, and the semilocal search for the defect's structures."]}}